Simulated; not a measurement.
{"formula": "Li2CrO4", "space_group": "R-3", "property": "effective masses", "method": {"name": "r²SCAN without spin–orbit coupling or phonons, as the bare bands' conductivity masses, averaged over each edge's carriers at 300 K", "program": "The DFT code and BoltzTraP2 26.3.1"}, "notes": ["A carrier's mass is the harmonic mean over directions.", "The distance to the next band is the least at one k-point, among the states within 0.1 eV of the edge.", "A density-of-states mass gives the effective density of states at 300 K, and can lie under the conductivity mass where a band isn't parabolic.", "Coordinates of k are in the reciprocal axes of the conventional cell.", "The remaining notes are on the crystal's structure and ground state.", "In a chromate or an alkali metal's vanadate, the gap in r²SCAN can be too wide, as four were by 15 to 23% in our tests."], "caution": "Some of these results are doubtful; see the notes after them.", "values": {"electron_mass_mₑ": 30, "electron_masses_by_direction_mₑ": {"in the ab plane": 26, "along c": 43}, "electron_density_of_states_mass_mₑ": 23, "effective_density_of_conduction_states_at_300_K_per_cm3": 2.7e+21, "conduction_bottom_at": "zone-boundary point k = (0.5, 0, 0.5)", "distance_to_the_next_conduction_band_eV": 0.0, "hole_mass_mₑ": 14, "hole_masses_by_direction_mₑ": {"in the ab plane": 15, "along c": 14}, "hole_density_of_states_mass_mₑ": 14, "effective_density_of_valence_states_at_300_K_per_cm3": 1.2e+21, "valence_top_at": "near k = (0, 0, 0.37)", "distance_to_the_next_valence_band_eV": 0.0}, "structure": {"cell": {"a": 13.947, "c": 9.311}, "sites": [["Li", "18f", 0.0164, 0.2086, 0.0853], ["Li", "18f", 0.0183, 0.2127, 0.4173], ["Cr", "18f", 0.0135, 0.2104, 0.7503], ["O", "18f", 0.0044, 0.3231, 0.751], ["O", "18f", 0.0767, 0.2056, 0.8963], ["O", "18f", 0.0806, 0.2088, 0.6062], ["O", "18f", 0.1035, 0.216, 0.2516]], "relaxed_in": "r²SCAN", "starting_structure": "a measured one from the Crystallography Open Database"}, "ground_state": {"method": "r²SCAN", "program": "dft", "energy_above_hull_meV_per_atom": 0, "magnetic_order": "none"}, "notes_on_the_results": {"on_the_method": {"known_error": "We have no test on bands as narrow as its electrons' and holes', whose masses depend strongly on the functional, and whose real carriers often hop as small polarons."}}, "run_times": {"this_property": ["r²SCAN single point with band energies, 5 runs (42 atoms, 3×3×3 k-mesh): from 10 s (bands at 23 k-points) to 61 s (bands at 320 k-points) on 16 vCPUs (AMD EPYC), summing to 2.9 min.", "r²SCAN single point with band energies (42 atoms, 3×3×3 k-mesh, bands at 1 k-point): 14 s on 4 vCPUs (AMD EPYC).", "BoltzTraP2, band interpolation and Boltzmann transport (42 atoms, 24 bands, 180 irreducible k-points): 9 s on 4 vCPUs (AMD EPYC).", "Together these used 47 vCPU-minutes."]}}